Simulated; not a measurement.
{"formula": "RaF2", "space_group": "Fm-3m", "property": "refractive index and optical absorption", "method": {"name": "r²SCAN by independent particles, moved to HSE06's gap, without excitons, local fields, phonons or spin–orbit coupling", "program": "dft", "known_error": "In our tests on 54 crystals with direct gaps over 1.2 eV, it missed the refractive index measured below the gap by 3% on average, while Abbe numbers were about a quarter too high, and absorption near the edge was often only half the measured."}, "notes": ["The onsets rest on HSE06's gap, which is too narrow in such halides, and leave out excitons, which lower a real edge and so take back part of that error. In our tests on five, that gap lay from 1.5 eV under the measured edge of absorption to 0.3 above it.", "The remaining notes are on the crystal's structure and ground state.", "Nearly all the compounds of Ra from which the hull is built are copies of like elements' compounds, so a missing competing phase is likelier than usual.", "The gap of a halide in r²SCAN is typically 25 to 35% too narrow, by our tests.", "With spin–orbit coupling a gap in r²SCAN is usually too narrow, so it needn't be nearer the real one than the gap without."], "caution": "Some of these results are doubtful; see the notes after them.", "structure": {"cell": {"a": 6.391}, "sites": [["Ra", "4a", 0, 0, 0], ["F", "8c", 0.25, 0.25, 0.25]], "relaxed_in": "r²SCAN", "starting_structure": "a measured one from the Crystallography Open Database"}, "values": {"refractive_index_at_long_wavelengths": 1.52, "electronic_permittivity": 2.32, "refractive_index_at_589_nm": 1.53, "abbe_number": 91, "onset_of_direct_absorption_at_1_per_μm_eV": 8.09, "onset_above_band_gap_eV": 0.19, "onset_of_direct_absorption_at_10_per_μm_eV": 8.77, "direct_absorption_at_589_nm_per_μm": 0, "efficiency_of_an_ideal_solar_cell_0.5_μm_thick_by_direct_absorption_percent": 0.0}, "ground_state": {"method": "r²SCAN", "program": "dft", "energy_above_hull_meV_per_atom": 0, "magnetic_order": "none"}, "notes_on_the_results": {"notes": ["Every transition is moved up by 1.31 eV, which makes the least direct gap 8.08 eV, as in HSE06. The band gap in HSE06 is 7.90 eV, and without phonons nothing is absorbed between the two.", "The transition across r²SCAN's least direct gap, at Γ, is allowed: its Kane energy 2|p|²/m is 6.66 eV, as a mean over polarisations. That is summed over the 3 transitions within about 0.03 eV of the lowest.", "Up to 15 eV, the mean ε₂, smoothed, has peaks of 0.97 at 9.9 eV, 1.3 at 10.6 eV and 3.7 at 12.1 eV.", "Spin–orbit coupling, which is left out, narrows the least direct gap by 0.14 eV, and may move the onsets by as much."]}, "run_times": {"this_property": ["HSE06 single point with band energies (3 atoms, 4×4×4 k-mesh, bands at 1 k-point): 16 s on 16 vCPUs (AMD EPYC).", "r²SCAN single point with independent-particle optics, 2 runs (3 atoms, 6×6×6 k-mesh): 4 s (1 k-point for the optics, 15 empty bands) and 8 s (21 empty bands) on 4 vCPUs (AMD EPYC).", "Together these used 5.1 vCPU-minutes."]}}